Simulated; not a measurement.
{"formula": "Ca2AgAu", "space_group": "P2_1/m", "property": "Bader charges", "method": {"name": "r²SCAN, with Bader's analysis of the density", "program": "our DFT code", "known_error": "In our tests on over 100 crystals, our DFT code's and VASP's mean charges of an element differed by 0.01 e in the median, and by about 0.3 e at most, in perchlorates, where our DFT code's match a calculation with all the electrons."}, "notes": ["A Bader charge is not an oxidation state: in a salt it's usually smaller, and in an alloy it also counts how the atoms share the space.", "Our own script averages the atoms' charges, and gives any maximum of the density on a bond between two like atoms of a non-metal or metalloid to those atoms.", "Electrons between the atoms, as in an electride, count as an atom's unless the density has a maximum there.", "The values leave out spin–orbit coupling."], "structure": {"cell": {"a": 5.936, "b": 4.611, "c": 8.036, "beta": 109.86}, "sites": [["Ca", "2e", 0.2123, 0.25, 0.4324], ["Ca", "2e", 0.2255, 0.25, 0.9269], ["Ag", "2e", 0.6588, 0.25, 0.7868], ["Au", "2e", 0.6482, 0.25, 0.2897]], "relaxed_in": "r²SCAN", "starting_structure": "a calculated one from the Alexandria database"}, "values": {"mean_charges_e": {"Ca": 1.38, "Ag": -1.14, "Au": -1.61}, "mean_basin_volumes_Å3": {"Ca": 15.4, "Ag": 34.6, "Au": 38.1}}, "ground_state": {"method": "r²SCAN", "program": "our DFT code", "energy_above_hull_meV_per_atom": 0, "magnetic_order": "none"}, "run_times": {"this_property": ["Our DFT code, r²SCAN single point with Bader charges (8 atoms, 486 k-points): 14 s on 16 vCPUs (AMD EPYC)."]}}